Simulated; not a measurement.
{"formula": "Ti2VIr", "space_group": "Ama2", "property": "Bader charges", "method": {"name": "r²SCAN, with Bader's analysis of the density", "program": "our DFT code", "known_error": "In our tests on over 100 crystals, our DFT code's and VASP's mean charges of an element differed by 0.01 e in the median, and by about 0.3 e at most, in perchlorates, where our DFT code's match a calculation with all the electrons."}, "notes": ["Sites are numbered by element in the order of the structure's list, and are given only where an element's atoms differ by 0.05 e or more.", "A Bader charge is not an oxidation state: in a salt it's usually smaller, and in an alloy it also counts how the atoms share the space.", "Our own script averages the atoms' charges, and gives any maximum of the density on a bond between two like atoms of a non-metal or metalloid to those atoms.", "Electrons between the atoms, as in an electride, count as an atom's unless the density has a maximum there.", "The values leave out spin–orbit coupling.", "The remaining notes are on the crystal's structure and ground state.", "r²SCAN can give a metal moments that are too large, or that the real one lacks, and can choose the wrong order."], "values": {"mean_charges_e": {"Ti": 1.11, "V": 0.53, "Ir": -2.74}, "charges_of_unlike_sites_e": {"Ti1": 1.07, "Ti2": 1.14}, "mean_basin_volumes_Å3": {"Ti": 10.6, "V": 12.4, "Ir": 26.0}}, "structure": {"cell": {"a": 4.972, "b": 6.928, "c": 6.914}, "sites": [["Ti", "4a", 0, 0, 0], ["Ti", "4b", 0.25, 0.1242, 0.3754], ["V", "4b", 0.25, 0.3746, 0.124], ["Ir", "4b", 0.25, 0.2473, 0.7499]], "relaxed_in": "r²SCAN", "starting_structure": "a calculated one from the Open Quantum Materials Database"}, "ground_state": {"method": "r²SCAN", "program": "our DFT code", "energy_above_hull_meV_per_atom": 77, "magnetic_order": "antiferromagnetic"}, "notes_on_the_results": {"notes": ["The remaining notes are on the crystal's structure and ground state.", "The crystal lies 77 meV per atom above another structure of this formula, one from the Materials Project in space group Fm-3m."]}, "run_times": {"this_property": ["Our DFT code, r²SCAN single point with Bader charges (16 atoms, 384 k-points, spin-polarised): 2.1 min on 16 vCPUs (AMD EPYC)."]}}